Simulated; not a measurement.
{"formula": "SiO2", "space_group": "P3_221", "property": "point defect", "of": {"defect": "N on O's site"}, "method": {"name": "HSE06 supercell at one k-point, with the atoms relaxed from where r²SCAN left them after a search in PBEsol, and corrected for its size, with r²SCAN's changes of energy in a larger supercell of 162 atoms", "program": "VASP 6.6.1, with our DFT code for the band gap and the permittivities, and pydefect 0.10.1 for the correction", "known_error": "Only two deep acceptors' levels were checked, which were 0.06 and 0.13 eV deeper than measured; those tests had no larger supercell and no relaxation in the hybrid."}, "notes": ["Charges from +1 to −1 were calculated, in a supercell of 72 atoms whose images lie 9.8 Å apart. There, at one mean-value k-point, away from Γ, VASP relaxed 13 defect structures with PBEsol, and then, with r²SCAN, the best at each charge that the defect held. A relaxation stops, often at its first step in the second functional, once it is predicted to gain under 4 meV more in the first or 8 meV in the second, and that gain is counted. One that runs out of steps may have up to 50 meV left. The size correction (after Kumagai and Oba) uses a static permittivity of 4.4 to 4.6 by axis.", "Each charge's spin was chosen in PBEsol, at a k-point that splits degenerate levels, so a higher one may be the true one. Only the nearest neighbours are listed, so longer bonds may be left out.", "The remaining notes are on the crystal's structure and ground state.", "The gap in r²SCAN is typically 20 to 30% too narrow, by our tests."], "caution": "Some of these results are doubtful; see the notes after them.", "structure": {"cell": {"a": 4.923, "c": 5.418}, "sites": [["Si", "3a", 0.4693, 0, "2/3"], ["O", "6c", 0.1448, 0.7315, 0.5483]], "relaxed_in": "r²SCAN", "starting_structure": "a measured one from the Crystallography Open Database"}, "values": {"host_band_gap_eV": 7.81, "stable_charges": [1, 0, -1], "transition_levels": [{"charges": "+1/0", "above_valence_band_eV": 1.31, "below_conduction_band_eV": 6.5}, {"charges": "0/-1", "above_valence_band_eV": 3.75, "below_conduction_band_eV": 4.06}], "capture_of_a_carrier": {"charge_before": 0, "captures": "electron", "zero_phonon_line_eV": 4.06, "relaxation_energy_eV": 1.43, "mean_phonon_energy_meV": 100, "huang_rhys_factor": 14.2, "classical_barrier_to_nonradiative_capture_eV": 1.21, "emission_peak_if_radiative_eV": 2.63, "emission_width_at_300_K_eV": 0.91}}, "ground_state": {"method": "r²SCAN", "program": "our DFT code", "energy_above_hull_meV_per_atom": 0, "magnetic_order": "none"}, "notes_on_the_results": {"notes": ["VASP then relaxed the perfect cell and three of the defect's structures in HSE06, on the same lattice. The perfect cell's atoms moved by up to 0.02 Å, which gained 0.05 eV, and the defect's structures were given the same moves beforehand. The valence-band top is the perfect cell's highest level, moved by r²SCAN's step from its k-point to the true top. The gap of 7.81 eV is HSE06's by our DFT code on r²SCAN's structure, plus the 0.03 eV by which relaxing widened it at the cell's k-point.", "With r²SCAN, VASP also relaxed the states that are stable or nearly so in a larger supercell, of 162 atoms whose images lie 13.8 Å apart, and corrected them likewise. That changed their energies by +0.02 eV at +1, −0.01 eV at 0 and −0.01 eV at −1. HSE06 wasn't run in that cell, and its energies at those charges are given the same changes.", "As the Fermi level rises through the gap, the defect's charge goes from +1 to 0, then −1. (+1/0) lies 1.31 eV above the valence-band top and 6.50 eV below the conduction-band bottom. (0/−1) lies 3.75 eV above the valence-band top and 4.06 eV below the conduction-band bottom.", "Counting from the valence-band top, the study from r²SCAN's energies, in HSE06's gap of 7.78 eV on r²SCAN's structure, has (+1/0) at 1.38 eV; (0/−1) at 3.79 eV.", "At a charge of −1, it has 2 Si at 1.61 Å, where O had 2 Si at 1.61 Å. At a charge of 0, with one unpaired electron and 84% of the atoms' spin on one N, it has 2 Si at 1.70 Å, where O had 2 Si at 1.61 Å. At a charge of +1, with two unpaired electrons and 82% of the atoms' spin on one N, it has 2 Si at 1.80 Å, where O had 2 Si at 1.61 Å.", "The defect's own relaxation in HSE06 gained 0.02 eV at +1, 0.01 eV at 0 and 0.00 eV at −1.", "At a charge of 0 the defect can capture an electron from the conduction-band bottom, which frees 4.06 eV. The atoms then move, by 1.9 amu^½ Å in mass-weighted distance, and give 1.43 eV to phonons, so the emission peaks at 2.63 eV. Of that relaxation, 0.41 eV is the correction for the cell's size, mostly for the ions' polarisation beyond it. The motion and its forces are only those within the cell. By the forces that set off that motion, the phonons' mean energy is 100 meV, and so the Huang–Rhys factor is 14. That makes the band 0.89 eV wide at half its height in the cold, and 0.91 eV at 300 K. The two states' parabolas cross 1.2 eV up, which is the classical barrier to capture without light. Any error in HSE06's gap passes into these energies. Stiff modes rule the phonons' mean energy, so the Huang–Rhys factor is a lower bound. In our one test, HSE06 put the emission of C in GaN 0.6 eV too low.", "HSE06 often makes so wide a gap too narrow, by a few tenths of an eV or, in the widest, by over 2 eV, so levels may lie further from one edge or both than is given, and one just inside the true gap may be missed."]}, "run_times": {"this_property": ["Our DFT code, r²SCAN single point (9 atoms, 5×5×5 k-mesh): 3 s on 4 vCPUs (AMD EPYC).", "Our DFT code, HSE06 single point with band energies (9 atoms, 4×4×4 k-mesh, bands at 3 k-points): 11 s on 16 vCPUs (AMD EPYC).", "Our DFT code, r²SCAN single point with band energies (9 atoms, 180 k-points, bands at 4 k-points): 4 s on 4 vCPUs (AMD EPYC).", "Our DFT code, r²SCAN DFPT Γ-point phonons, permittivity and Born charges with their ground state (9 atoms, 5×5×5 k-mesh, 5×5×5 k-mesh for the density and further k-points of its own for the field's response): 11 s on 16 vCPUs (AMD EPYC).", "pydefect, finite-size charge corrections, 18 runs: 1 to 3 s each on 4 vCPUs, summing to 40 s.", "Its runs, timed or not, include those on the perfect crystal, and the semilocal search for the defect's structures."]}}